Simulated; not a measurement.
{"formula": "Y5Si2Bi", "space_group": "I4/mcm", "property": "vacancy", "of": {"defect": "Y vacancy", "site": ["Y", "4c", 0, 0, 0], "charge": 0}, "method": {"name": "r²SCAN supercell, relaxed in a fixed cell", "program": "dft", "known_error": "In 25 pure metals the vacancy's energy was 0.3 eV from the measured one on average and up to 1.1 eV off; no alloy or metallic compound was checked, and of magnetic compounds only two oxides, whose O vacancies were 0.3 and 0.9 eV too high."}, "notes": ["It is in a ferromagnetic supercell of 64 atoms that repeats every 11.1 Å.", "In the compound the chemical potential of Y is at most its element's, and wherever it is lower, the vacancy costs less by as much.", "An element's sites are numbered in the order in which the structure lists them.", "The values leave out spin–orbit coupling."], "caution": "The crystal's structure or ground state is in some doubt; see the notes after the results.", "structure": {"cell": {"a": 7.852, "c": 13.687}, "sites": [["Y", "4c", 0, 0, 0], ["Y", "16l", 0.1562, 0.6562, 0.1383], ["Si", "8h", 0.3522, 0.8522, 0], ["Bi", "4a", 0, 0, 0.25]], "relaxed_in": "r²SCAN", "starting_structure": "a calculated one from the Alexandria database"}, "values": {"formation_energy_with_its_atom_put_in_its_element_eV": 1.37, "the_same_with_no_atom_moved_eV": 1.97, "element_as": "hcp Y (space group P6_3/mmc, ferromagnetic in r²SCAN, unlike the real metal; the moments lower that metal by about 40 meV per Y atom)", "change_of_net_moment_muB": -2.9}, "ground_state": {"method": "r²SCAN", "program": "dft", "energy_above_hull_meV_per_atom": 27, "magnetic_order": "ferromagnetic"}, "notes_on_the_results": {"notes": ["Of the sites that DFT relaxed, the cheapest is Y1.", "Relaxing moves the nearest atoms: 4 Si by 0.14 Å outwards; 2 Bi by 0.09 Å outwards; 8 Y by 0.16 Å inwards.", "A learned potential (PET-OMat) gave DFT its first guesses, and found no other low minimum by pushing the atoms around this vacancy. Also relaxed: Y2, 0.64 eV higher (its largest move is Y's 0.34 Å). That comparison is only on the relaxation's coarser k-points.", "The remaining notes are on the crystal's structure and ground state.", "DFT often gives a metal weak moments that the real one lacks, so this one's may not be real."]}, "run_times": {"this_property": ["The learned potential PET-OMat, relaxations of a supercell with a vacancy (63 atoms, 2 defect positions): 40 s on 16 vCPUs (Intel Xeon).", "r²SCAN relaxation in a fixed cell, 4 runs (8 k-points, spin-polarised): from 51 s to 9.0 min (both of those: 63 atoms, 5 steps) on 16 vCPUs (Intel Xeon), summing to 18 min.", "r²SCAN single point, 4 runs (spin-polarised): from 2.1 min (63 atoms, 8 k-points) to 7.0 min (63 atoms, 96 k-points) on 16 vCPUs (Intel Xeon), summing to 21 min.", "r²SCAN single point (16 atoms, 32 k-points, spin-polarised): 25 s on 4 vCPUs (Intel Xeon).", "Together these used 11 vCPU-hours.", "Its runs, timed or not, include those on the perfect crystal, but not any shared ones behind its element's energy."]}}